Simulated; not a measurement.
{"formula": "MoAl3", "space_group": "C2/m", "property": "core-level shift in X-ray photoemission", "of": {"line": "Al 2p", "reference": "aluminium, in space group 225"}, "method": {"name": "r²SCAN without spin–orbit coupling, with a core electron lifted to the Fermi level on one atom in a supercell of 48 atoms, and the valence electrons relaxed (ΔSCF). Our own script subtracts the reference crystal's result", "program": "VASP 6.6.1", "known_error": "In our tests on 43 lines of metals it missed the measured shifts by 0.3 eV on average, and Pd's and Pt's in intermetallics were about 0.6 too high."}, "notes": ["The sites of Al are numbered as the structure lists them, and a value without a site is the mean over its atoms.", "A positive shift is a higher binding energy than the reference's. The initial-state part is from the level's depth in the ground state, and the screening part is positive where the hole is screened less well than in the reference. Satellites, vibrations and surfaces are left out.", "The level's depth is from the crystal's own cell, and the screening part from two runs of the supercell with the same settings, with the hole and without. There the hole's atom is a species of its own, and the others may have softer PAW files.", "The reference was calculated at its measured structure.", "The remaining notes are on the crystal's structure and ground state.", "A measured crystal that otherwise matches it is reported with a distortion to a lower symmetry, which the calculated one lacks."], "caution": "The crystal's structure or ground state is in some doubt; see the notes after the results.", "values": {"binding_energy_from_the_fermi_level_eV": 72.53, "binding_energy_shift_eV": -0.17, "initial_state_part_eV": -0.75, "screening_part_eV": 0.59, "binding_energy_from_the_fermi_level_by_site_eV": {"Al1": 72.68, "Al2": 72.42, "Al3": 72.48, "Al4": 72.53, "Al5": 72.51, "Al6": 72.59}, "binding_energy_shift_by_site_eV": {"Al1": -0.02, "Al2": -0.28, "Al3": -0.22, "Al4": -0.17, "Al5": -0.19, "Al6": -0.11}, "initial_state_part_by_site_eV": {"Al1": -0.5, "Al2": -0.9, "Al3": -0.84, "Al4": -0.83, "Al5": -0.71, "Al6": -0.73}, "screening_part_by_site_eV": {"Al1": 0.48, "Al2": 0.62, "Al3": 0.62, "Al4": 0.66, "Al5": 0.52, "Al6": 0.62}, "counted_from": "the Fermi level", "reference_counted_from": "the Fermi level"}, "structure": {"cell": {"a": 16.374, "b": 3.585, "c": 8.345, "beta": 102.07}, "sites": [["Mo", "4i", 0.0734, 0, 0.1788], ["Mo", "4i", 0.3048, 0, 0.272], ["Al", "4i", 0.0655, 0, 0.6776], ["Al", "4i", 0.1875, 0, 0.9698], ["Al", "4i", 0.1889, 0, 0.4799], ["Al", "4i", 0.3124, 0, 0.7795], ["Al", "4i", 0.4343, 0, 0.5798], ["Al", "4i", 0.4401, 0, 0.0842]], "relaxed_in": "r²SCAN", "starting_structure": "a measured one from the Crystallography Open Database"}, "ground_state": {"method": "r²SCAN", "program": "our DFT code", "energy_above_hull_meV_per_atom": 0, "magnetic_order": "none"}, "notes_on_the_results": {"notes": ["The supercell has few carriers with which to screen the hole at Al1, Al2, Al3, Al4, Al5 and Al6, and its Fermi level rises by 0.3 eV, so the energy may be too high by up to that much.", "The remaining notes are on the crystal's structure and ground state.", "The crystal's relaxation began in space group Cm with 16 atoms in the primitive cell, and ended within 0.03 Å of the higher symmetry of space group C2/m.", "An estimate puts this formula's other structure higher. It rests on a stored DFT result in VASP's r²SCAN, shifted by a fit to the scale of our DFT code's r²SCAN. Only the shift depends on a structure that a learned potential relaxed.", "The ground state's bands, in r²SCAN, touch or overlap only slightly, and that functional can close a real gap."]}, "run_times": {"this_property": ["VASP, r²SCAN ground state with its core levels, 2 runs: 12 s (1 atom, 23×23×23 k-mesh) and 5.7 min (16 atoms, 450 k-points) on 16 vCPUs (AMD EPYC).", "VASP, r²SCAN ΔSCF core-level binding energy from a ground state and a core-hole run, 7 runs: from 77 s (27 atoms, 4×4×4 k-mesh) to 10 min (48 atoms, 36 k-points) on 16 vCPUs, summing to 45 min.", "Together these used 13 vCPU-hours.", "Its runs, timed or not, include those on its reference."]}}